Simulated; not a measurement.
{"formula": "Cu2CdGeTe4", "space_group": "I-42m", "property": "point defect", "of": {"defect": "Ge on Cu's site"}, "method": {"name": "HSE06 supercell at one k-point, with the atoms held where r²SCAN+rVV10 left them after a search in PBEsol, and corrected for its size", "program": "VASP 6.6.1, with our DFT code for the band gap and the permittivities, and pydefect 0.10.1 for the correction", "known_error": "This sort of defect wasn't checked systematically, but donors' levels deeper than 0.1 eV were 0.3 eV from measured ones on average, and anion vacancies' 0.5 eV."}, "notes": ["A shallow level's depth isn't the hybrid's own, since the model takes its mass and permittivity from the study in r²SCAN.", "The remaining notes are on the crystal's structure and ground state.", "r²SCAN+rVV10 puts Cu's and Ag's filled d levels too high, so such a compound's gap is typically 0.6 to 1.1 eV too narrow, and can close.", "With spin–orbit coupling a gap in r²SCAN+rVV10 is usually too narrow, so it needn't be nearer the real one than the gap without."], "caution": "Some of these results are doubtful; see the notes after them.", "structure": {"cell": {"a": 6.151, "c": 11.914}, "sites": [["Cu", "4d", 0, 0.5, 0.25], ["Cd", "2a", 0, 0, 0], ["Ge", "2b", 0, 0, 0.5], ["Te", "8i", 0.2359, 0.2359, 0.3623]], "relaxed_in": "r²SCAN+rVV10", "starting_structure": "a calculated one from the Materials Project"}, "values": {"host_band_gap_eV": 0.68, "stable_charges": [1, 0], "further_charges_may_be_stable": true, "transition_levels": [{"charges": "+1/0", "above_valence_band_eV": 0.67, "below_conduction_band_eV": 0.02, "kind": "shallow donor"}]}, "ground_state": {"method": "r²SCAN+rVV10", "program": "our DFT code", "energy_above_hull_meV_per_atom": 13, "magnetic_order": "none"}, "notes_on_the_results": {"notes": ["Charges from +3 to +1 were calculated, in a supercell of 48 atoms whose images lie 11.4 Å apart. There, at one mean-value k-point, away from Γ, VASP relaxed ten defect structures with PBEsol, and then, with r²SCAN+rVV10, the best at each charge that the defect held. A relaxation stops, often at its first step in the second functional, once it is predicted to gain under 4 meV more in the first or 8 meV in the second, and that gain is counted. One that runs out of steps may have up to 50 meV left. The size correction (after Kumagai and Oba) uses a static permittivity of 13.0 to 13.9 by axis, from our DFT code's perturbation theory with r²SCAN. That functional gives this crystal a direct gap of only 0.22 eV, so the permittivity is a rough one, from a coarse k-mesh that avoids the points of high symmetry.", "VASP then ran HSE06 on three of the defect's structures and on the perfect cell, with the atoms held. Those are the states that were stable in r²SCAN or might become so, and the hybrid hasn't tested any other charge. The valence-band top is the perfect cell's highest level, moved by r²SCAN's step from its k-point to the true top, and the gap of 0.7 eV is HSE06's by our DFT code. Spin–orbit coupling is left out, and may narrow that gap by up to a few tenths of an eV.", "As the Fermi level rises through the gap, the defect's charge goes from +1 to 0. (+1/0) is shallow: no supercell had that charge, and a hydrogen-like model with a calculated band mass of 0.21 free-electron masses binds it by roughly 0.016 eV. No negative state was found to be stable in the gap.", "Counting from the valence-band top, the study from r²SCAN+rVV10's energies, in the same gap, has (+1/0) shallow, about 0.016 eV from the conduction-band bottom by a hydrogen-like model.", "At a charge of +1, it has 1 Cu at 2.74 Å, 3 Te at 2.74 to 2.89 Å, 1 Cd at 3.03 Å and 1 Ge at 3.17 Å, where Cu had 4 Te at 2.56 Å (of which 1 Te is now 4.33 Å away), and lies 2.0 Å off the site.", "No run was made at a charge of 0, so a deeper state there isn't ruled out. No run was made at a negative charge, since the search stops where PBEsol shows no level of the defect's own for more electrons, so such a state isn't ruled out.", "At a charge of +1 it has moved so far that it is really an interstitial beside a vacancy. Only the nearest neighbours are listed, so longer bonds may be left out."]}, "run_times": {"this_property": ["Our DFT code, r²SCAN single point, 2 runs (8 atoms): 18 s (75 k-points) and 19 s (200 k-points) on 4 vCPUs (Intel Xeon).", "Our DFT code, r²SCAN single point with band energies, 5 runs (8 atoms): from 10 s (5×5×5 k-mesh, bands at 7 k-points) to 24 s (75 k-points, bands at 4 k-points) on 4 vCPUs, summing to 88 s.", "Our DFT code, HSE06 single point with band energies, 2 runs (8 atoms, 75 k-points): 49 s (bands at 3 k-points) and 61 s (bands at 1 k-point) on 16 vCPUs.", "Our DFT code, HSE06 single point (8 atoms, 75 k-points): 29 s on 16 vCPUs (AMD EPYC).", "Our DFT code, r²SCAN DFPT permittivity and Born charges with their ground state (8 atoms, 32 k-points): 5.6 min on 4 vCPUs (AMD EPYC 9R45).", "Our DFT code, r²SCAN DFPT Γ-point phonons with their ground state (8 atoms, 32 k-points): 66 min on 4 vCPUs (AMD EPYC 7R43).", "pydefect, finite-size charge corrections, 16 runs: 2 to 4 s each on 4 vCPUs, summing to 37 s.", "Its runs, timed or not, include those on the perfect crystal, and the semilocal search for the defect's structures."]}}